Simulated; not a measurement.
{"formula": "Sc4RuIr2Sn", "space_group": "R-3m", "property": "Bader charges", "method": {"name": "r²SCAN, with Bader's analysis of the density", "program": "our DFT code", "known_error": "In our tests on over 100 crystals, our DFT code's and VASP's mean charges of an element differed by 0.01 e in the median, and by about 0.3 e at most, in perchlorates, where our DFT code's match a calculation with all the electrons."}, "notes": ["A Bader charge is not an oxidation state: in a salt it's usually smaller, and in an alloy it also counts how the atoms share the space.", "Our own script averages the atoms' charges, and gives any maximum of the density on a bond between two like atoms of a non-metal or metalloid to those atoms.", "Electrons between the atoms, as in an electride, count as an atom's unless the density has a maximum there.", "The values leave out spin–orbit coupling."], "values": {"mean_charges_e": {"Sc": 1.56, "Ru": -1.31, "Ir": -2.07, "Sn": -0.78}, "mean_basin_volumes_Å3": {"Sc": 10.2, "Ru": 22.2, "Ir": 27.2, "Sn": 24.7}}, "structure": {"cell": {"a": 4.633, "c": 22.948}, "sites": [["Sc", "6c", 0, 0, 0.1172], ["Sc", "6c", 0, 0, 0.37], ["Ru", "3a", 0, 0, 0], ["Ir", "6c", 0, 0, 0.2506], ["Sn", "3b", 0, 0, 0.5]], "relaxed_in": "r²SCAN", "starting_structure": "a calculated one from the Alexandria database"}, "ground_state": {"method": "r²SCAN", "program": "our DFT code", "energy_above_hull_meV_per_atom": 72, "magnetic_order": "none"}, "run_times": {"this_property": ["Our DFT code, r²SCAN single point with Bader charges (8 atoms, 784 k-points): 15 s on 4 vCPUs (AMD EPYC)."]}}